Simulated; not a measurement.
{"reaction": "CuCl(CO) → CuCl + CO", "what": "Loss of CO from carbonylchlorocopper as a neutral molecule, in the gas", "ligands": {"CO": "carbonyl"}, "about": "Each species is calculated as one uncharged molecule in vacuum, in its lowest form found, whatever its form in a real solid, liquid or vapour. Molecules are chosen to fill series, and some have never been made.", "series": ["Loss of CO from MCl(CO) as a neutral molecule, in the gas", "Loss of L from CuClL as a neutral molecule, in the gas", "Loss of CO from Cu(CO)Z as a neutral molecule, in the gas"], "method": {"program": "The DFT code, in Gaussian basis sets, with all electrons and scalar relativity (X2C).", "structures": "Shapes, conformers and spins were searched with the learned potential OrbMol-v2. The lowest few of each spin were then relaxed in PBE0-D3(BJ), which also gave the harmonic vibrations. That used x2c-TZVPPall on C and H, and the energies' basis on other atoms.", "energies": "Single points on those structures, each with a search for lower electronic states, in x2c-TZVPPall (quadruple zeta from K on) with added diffuse functions, and with no counterpoise correction. Open shells are unrestricted, and so is a singlet where that lowers it. Each species has the spin that is lowest in ωB97M-V, which is the main method. ωB97M(2) is a double hybrid. Its second-order term can fail badly for a partly filled d shell, above all in the first row.", "CCSD(T)": "On restricted Hartree–Fock orbitals, in x2c-TZVPPall, plus MP2's change on going to x2c-QZVPPall with added diffuse functions. Hf to Hg instead have cc-pwCVTZ-PP and cc-pwCVQZ-PP, with core potentials. The valence is correlated, with any shells just under it, and the rest is frozen. It isn't extrapolated to a complete basis.", "thermal_terms": "An ideal gas at 1 bar, of rigid rotors with PBE0-D3(BJ)'s unscaled harmonic vibrations. The entropy of modes under about 100 cm⁻¹ is damped by Grimme's formula. Only one conformer counts, so entropies and free energies of floppy molecules are rough. All the methods share these terms, and the spin–orbit shift.", "charges_and_bond_orders": "Intrinsic charges and spin populations come from the DFT code's own form of intrinsic atomic orbitals, and bond orders are Wiberg–Mayer indices in similar orbitals.", "spin_orbit_coupling": "Only degenerate radicals' first-order lowering is counted, from their PBE0 orbitals, or for a free atom from the DFT code's built-in PBE atom."}, "check_against_measurements": "On 25 measured binding enthalpies of neutral ligands (mostly CO on transition metals, and amines and ethers on group 13), ωB97M-V is off by a mean of 13 kJ/mol (12%), and misses the marks that were set beforehand. Its changes between like molecules are 52% off, and 23 of the 27 clear ones have the right sign. The other methods' mean errors are PBE0-D3(BJ) 14% (a miss), r²SCAN-D4 17% (a miss), ωB97M(2) 27% (a miss), CCSD(T) 9.9% on 18. CCSD(T)'s leaves out 2 cases with a free Cu atom or opposed spins, withheld by a rule made after this check showed that such values can be far off.", "check_of_the_search": "Of 139 random reactions that were searched again, with 2.5 times the effort and other random starts, 0 of 263 species and 2 of 32 saddles came out over 4 kJ/mol lower. The largest fall in a barrier was 41 kJ/mol (13%). The reaction enthalpies moved by a mean of 0.1 kJ/mol (0.04%). That leaves out 1 whose repeat hadn't ended.", "doubts": ["Some of these results are doubtful; see the notes after them."], "products_less_reactants": {"enthalpy_at_298_K_kJ_per_mol": {"ωB97M-V": 153.2, "PBE0-D3(BJ)": 175.8, "r²SCAN-D4": 220.1, "ωB97M(2)": 195.9, "CCSD(T)": 180.2}, "agreement": "The 5 values agree on its sign. They span 67 kJ/mol, or 44% of ωB97M-V's.", "its_parts_kJ_per_mol": {"ωB97M-V electronic energy": 159.4, "spin–orbit shift": 0.0, "PBE0-D3(BJ) zero-point energy": -8.4, "heating to 298 K": 2.2}, "PBE0-D3(BJ)_entropy_at_298_K_J_per_mol_K": 145, "ωB97M-V_Gibbs_energy_at_1_bar_kJ_per_mol": {"298 K": 110, "500 K": 80, "700 K": 50}, "D3(BJ)_dispersion's_part_of_PBE0's_value_kJ_per_mol": 3.5}, "the_broken_bond_in_PBE0-D3(BJ)": {"ligand": "CO", "distances_Å": {"Cu–C": 1.782}, "bond_order": 0.65, "relaxed_force_constant_N_per_m": 256, "ligand's_intrinsic_charge_e": -0.02, "ligand's_Bader_charge_e": -0.02, "electronic_energy_to_part_the_unrelaxed_fragments_kJ_per_mol": 182, "their_relaxation_afterwards_kJ_per_mol": {"the rest": 0, "the ligand": 0}}, "ceilings_on_the_rate": {"method": "A rough ceiling, as no path was searched: the equilibrium constant, times the rate at which the two products would rejoin if every collision of hard spheres 5 Å across did so, and at most kT/h. A barrier to rejoining, a change of spin or the need to line up makes the real rate lower, perhaps by powers of ten. It's the forward rate alone, in the high-pressure limit, so a small molecule at a reactor's pressure can be far slower, and a surface far faster. The rates aren't checked against measurements, and an error of 10 kJ/mol changes one 8-fold at 300 °C. The methods share their entropies, whose error can be tenfold too, and isn't in the spread.", "200 °C": {"log10_of_the_rate_per_s": {"ωB97M-V": 0.7, "PBE0-D3(BJ)": -1.8, "r²SCAN-D4": -6.7, "ωB97M(2)": -4.0, "CCSD(T)": -2.3}, "spread_across_methods_in_powers_of_ten": 7.4, "in_ωB97M-V": {"set_by": "the products' parting", "ΔH_kJ_per_mol": 152, "log10_of_the_prefactor_of_exp(−ΔH/RT)_per_s": 17.4}}, "300 °C": {"log10_of_the_rate_per_s": {"ωB97M-V": 3.6, "PBE0-D3(BJ)": 1.5, "r²SCAN-D4": -2.5, "ωB97M(2)": -0.3, "CCSD(T)": 1.1}, "spread_across_methods_in_powers_of_ten": 6.1, "in_ωB97M-V": {"set_by": "the products' parting", "ΔH_kJ_per_mol": 151, "log10_of_the_prefactor_of_exp(−ΔH/RT)_per_s": 17.4}}, "400 °C": {"log10_of_the_rate_per_s": {"ωB97M-V": 5.7, "PBE0-D3(BJ)": 3.9, "r²SCAN-D4": 0.5, "ωB97M(2)": 2.3, "CCSD(T)": 3.6}, "spread_across_methods_in_powers_of_ten": 5.2, "in_ωB97M-V": {"set_by": "the products' parting", "ΔH_kJ_per_mol": 150, "log10_of_the_prefactor_of_exp(−ΔH/RT)_per_s": 17.3}}}, "species": [{"species": "CuCl(CO)", "name": "carbonylchlorocopper", "formula": "CClCuO", "spin": "singlet", "starts_relaxed": {"by the learned potential": 32, "by DFT, until clearly higher": 3}, "in_PBE0-D3(BJ)": {"bonds_to_the_centre": [{"ligand": "Cl", "count": 1, "distances_Å": {"Cu–Cl": 2.055}, "bond_order": 0.51, "relaxed_force_constant_N_per_m": 248, "ligand's_intrinsic_charge_e": -0.66}, {"ligand": "CO", "count": 1, "distances_Å": {"Cu–C": 1.782}, "bond_order": 0.65, "relaxed_force_constant_N_per_m": 256, "ligand's_intrinsic_charge_e": -0.02}], "angles_degrees": {"C–Cu–Cl": [180]}, "centre's_charge_e": {"intrinsic": 0.68, "Bader": 0.63}, "dipole_moment_D": 4.49, "highest_filled_level_eV": -7.97, "orbital_gap_eV": 5.42, "zero_point_energy_kJ_per_mol": 24.3, "entropy_at_298_K_J_per_mol_K": 290, "strongest_harmonic_infrared_bands_[cm⁻¹,km/mol]": [[370, 39], [388, 2], [2240, 597]], "atoms_Å": "Cu 0.000 0.000 0.000; Cl 1.924 -0.173 0.702; C -1.669 0.150 -0.609; O -2.722 0.244 -0.993"}}, {"species": "CuCl", "name": "copper monochloride", "formula": "ClCu", "spin": "singlet", "spins_tried": ["singlet", "triplet"], "starts_relaxed": {"by the learned potential": 14, "by DFT, until clearly higher": 2}, "in_PBE0-D3(BJ)": {"bonds_to_the_centre": [{"ligand": "Cl", "count": 1, "distances_Å": {"Cu–Cl": 2.05}, "bond_order": 0.71, "relaxed_force_constant_N_per_m": 229, "ligand's_intrinsic_charge_e": -0.6}], "centre's_charge_e": {"intrinsic": 0.6, "Bader": 0.56}, "dipole_moment_D": 4.89, "highest_filled_level_eV": -7.52, "orbital_gap_eV": 4.52, "zero_point_energy_kJ_per_mol": 2.5, "entropy_at_298_K_J_per_mol_K": 237, "strongest_harmonic_infrared_bands_[cm⁻¹,km/mol]": [[414, 19]], "atoms_Å": "Cu 0.000 0.000 0.000; Cl -1.298 -1.571 -0.228"}}, {"species": "CO", "name": "carbon monoxide", "formula": "CO", "smiles": "[C-]#[O+]", "spin": "singlet"}], "notes_on_the_results": {"doubts": ["ωB97M-V's reaction energy is 27 kJ/mol below CCSD(T)'s 186 (both electronic), so the main value is unsure."]}, "run_times": ["search over shapes, conformers and spins, with the learned potential OrbMol-v2, 3 runs (2 to 4 atoms): 11 to 22 s each on 4 vCPUs (AMD EPYC, Intel Xeon).", "PBE0-D3(BJ) relaxations and vibrations, in the DFT code, 3 runs (2 to 4 atoms): 6 to 208 s each on 4 vCPUs (AMD EPYC).", "single points in four functionals, with PBE0's charges and bond orders, in the DFT code, 3 runs (2 to 4 atoms): 9 to 79 s each on 4 vCPUs (AMD EPYC).", "CCSD(T) in a triple-zeta basis, and MP2 in a quadruple-zeta one, in the DFT code (4 atoms): 23 s on 8 vCPUs (AMD EPYC).", "CCSD(T) in a triple-zeta basis, and MP2 in a quadruple-zeta one, in the DFT code, 2 runs (2 atoms): 3 to 8 s each on 4 vCPUs (AMD EPYC).", "PBE0-D3(BJ) single points of the two unrelaxed fragments, in the DFT code (2 atoms): 14 s on 4 vCPUs (AMD EPYC)."]}